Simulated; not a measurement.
{"material": "amorphous Al₆₉Hf₃₁ oxynitride with 6% N", "family": "amorphous high-κ oxides", "design": {"base": "Al", "second": "Hf", "second_percent": 31, "third": null, "third_percent": 0, "fourth": null, "fourth_percent": 0, "nitrogen": 6}, "nominal_atomic_percent": {"Al": 26.47, "Hf": 11.89, "N": 3.7, "O": 57.94}, "method": "One cell of this glass, which learned potentials quenched from the melt and DFT then relaxed. One cell's values scatter about the glass's. Springs kept the hot anions from pairing. So fast a quench leaves more disorder than a real glass has, and the composition may really crystallise or unmix. VASP then calculated the cells in r²SCAN+rVV10 at one k-point, without spin. A cell counts as relaxed if no force is over 0.15 eV/Å. A learned potential proposes how the ions follow a strain or a field, and directions in which it slides are pinned. That can leave one cell's modulus a fifth too high. The moduli are Voigt's averages, an upper bound. Neighbours are counted within 1.32 times the cation's usual distance to its three nearest anions, and their means are over the cations. The mean bond length averages each kind of bond's median. The formation energy is from the elements' crystals and molecules, whose runs had their own cutoff and k-meshes, with no correction. The electrons' responses are plain r²SCAN's. The spectrum is of independent electrons on a finer mesh, with the empty bands raised by HSE06's shift. Tauc's line is fitted where α is 30,000 to 200,000 per cm, and no gap is given where it ends well below the cells' lowest transitions. The index is at 633 nm, from ε∞ in a finite field, with that spectrum's dispersion.", "check_against_measurements": {"summary": "Against measurements on dense films and bulk glasses of oxides and oxynitrides, this method's mean error, and its root-mean-square error in a change, were: density 1% low and 5% (45 cases); Young's modulus 18% low and 21% (29 cases); index 1% high and 3% (34 cases); dielectric constant κ 3% low and 37% (76 cases); Tauc gap 13% low and 23% (31 cases, and 1 with no value). Over amorphous materials of all sorts, they were 1% high and 2% for 50 bond lengths, and 1% high and 13% for 53 coordination numbers. No formation energy or thermal conductivity was compared.", "properties": {"density": {"bar": "met", "least_change_taken_as_resolved": "12%"}, "Young's modulus": {"bar": "missed, with an error in a change of 21% (23% among films), against a bar of 11% and 64% for predicting no change", "least_change_taken_as_resolved": "26%"}, "refractive index": {"bar": "missed, with an error in a change of 4.1% among films, against a bar of 3.5% and 19% for predicting no change", "least_change_taken_as_resolved": "7%"}, "dielectric constant κ": {"bar": "missed, with an error in a change of 37% (45% among films), against a bar of 15% and 90% for predicting no change", "least_change_taken_as_resolved": "57%"}, "Tauc gap": {"bar": "missed, with an error in a change of 23%, against a bar of 9% and 39% for predicting no change", "least_change_taken_as_resolved": "26%"}, "mean bond length": {"bar": "missed, with an error in a change of 2.7% among films, against a bar of 2% and 22% for predicting no change", "least_change_taken_as_resolved": "4%"}, "mean coordination number": {"bar": "missed, with an error in a change of 13% (15% among films), against a bar of 10% and 69% for predicting no change", "least_change_taken_as_resolved": "17%"}}}, "atoms_in_the_cell": {"Al": 27, "Hf": 12, "N": 3, "O": 60}, "density_g_per_cm3": 5.666, "youngs_modulus_gpa": 180.224, "mean_coordination": 5.051, "mean_bond_length_angstrom": 1.918, "formation_energy_ev_per_atom": -3.3, "bulk_modulus_gpa": 138.139, "shear_modulus_gpa": 70.26, "failures": [], "structure_from_the_learned_potential": {"cubic_cell_side_angstrom": 10.434, "positions_angstrom": {"Al": [[5.997, 9.646, 0.906], [5.518, 9.498, 5.198], [3.189, 3.735, 3.501], [4.333, 3.363, 8.448], [7.272, 0.202, 3.335], [0.25, 1.232, 9.344], [7.879, 4.855, 5.17], [7.379, 6.429, 1.517], [0.99, 2.866, 4.736], [2.394, 4.988, 6.627], [6.046, 2.323, 1.195], [0.107, 6.327, 6.198], [10.082, 9.059, 7.47], [7.476, 1.145, 9.36], [8.845, 2.575, 3.077], [9.835, 3.4, 7.122], [6.488, 2.999, 6.8], [7.464, 0.486, 6.396], [4.447, 0.274, 7.378], [1.102, 1.507, 1.824], [3.511, 1.146, 0.072], [6.122, 2.895, 3.944], [4.426, 7.041, 7.749], [5.008, 5.252, 1.818], [3.747, 7.274, 0.415], [6.646, 5.523, 9.137], [6.952, 8.71, 8.351]], "Hf": [[2.655, 8.433, 5.486], [2.232, 8.797, 8.975], [8.914, 9.39, 0.497], [10.017, 5.47, 2.85], [5.236, 6.049, 4.729], [9.685, 6.723, 9.629], [2.272, 4.105, 0.103], [1.119, 8.57, 2.206], [9.1, 3.631, 10.416], [0.032, 0.254, 4.95], [8.549, 7.862, 4.557], [3.474, 0.593, 3.593]], "N": [[7.548, 9.65, 1.863], [1.43, 1.348, 3.815], [6.088, 9.768, 7.032]], "O": [[9.139, 10.351, 6.562], [10.32, 7.858, 0.68], [9.823, 2.491, 1.516], [6.693, 1.741, 5.341], [6.137, 5.536, 0.382], [0.223, 10.294, 1.46], [3.832, 10.379, 5.646], [0.67, 7.554, 8.365], [2.166, 3.437, 2.029], [0.441, 4.971, 10.31], [5.398, 3.598, 2.146], [9.081, 0.738, 9.91], [7.145, 6.497, 5.307], [8.911, 1.0, 3.897], [7.942, 7.419, 0.143], [0.151, 2.18, 6.093], [1.537, 1.937, 10.362], [2.817, 0.723, 1.661], [8.404, 5.181, 9.081], [4.688, 7.946, 5.032], [7.339, 9.469, 4.78], [3.492, 5.574, 0.871], [7.785, 3.875, 3.708], [2.418, 8.461, 0.543], [3.531, 8.555, 7.359], [10.212, 8.93, 3.891], [10.014, 2.778, 8.747], [2.318, 3.94, 5.107], [2.798, 4.216, 8.269], [6.091, 6.297, 2.782], [0.488, 4.82, 7.005], [3.425, 6.996, 9.164], [1.123, 9.45, 6.252], [2.571, 9.079, 3.577], [6.132, 7.086, 8.295], [9.507, 7.711, 6.357], [4.284, 2.405, 3.948], [7.414, 1.701, 7.748], [5.869, 4.218, 8.199], [9.519, 5.787, 4.832], [10.272, 3.631, 3.691], [1.784, 6.632, 5.822], [8.751, 8.55, 8.635], [3.499, 0.123, 8.996], [1.114, 6.611, 2.708], [3.936, 5.287, 3.414], [3.999, 2.859, 10.125], [7.242, 2.614, 10.358], [0.687, 10.121, 8.683], [8.667, 5.048, 1.33], [5.208, 0.834, 0.747], [5.968, 4.162, 5.336], [4.069, 5.822, 6.531], [4.778, 2.054, 7.382], [8.609, 6.98, 2.788], [5.089, 8.213, 0.841], [6.813, 9.926, 9.689], [5.4, 10.32, 3.564], [7.032, 1.851, 2.617], [8.23, 3.88, 6.576]]}}, "structure_relaxed_by_dft": {"cubic_cell_side_angstrom": 10.431, "positions_angstrom": {"Al": [[5.99, 9.637, 0.931], [5.514, 9.494, 5.204], [3.188, 3.728, 3.496], [4.334, 3.365, 8.441], [7.275, 0.209, 3.344], [0.249, 1.228, 9.352], [7.886, 4.867, 5.161], [7.379, 6.42, 1.517], [0.988, 2.869, 4.746], [2.391, 4.984, 6.622], [6.037, 2.323, 1.196], [0.101, 6.327, 6.198], [10.085, 9.052, 7.473], [7.464, 1.147, 9.36], [8.846, 2.578, 3.077], [9.828, 3.398, 7.124], [6.49, 3.002, 6.792], [7.465, 0.484, 6.39], [4.446, 0.284, 7.377], [1.114, 1.531, 1.826], [3.503, 1.15, 0.069], [6.119, 2.897, 3.935], [4.428, 7.032, 7.74], [5.004, 5.247, 1.817], [3.733, 7.275, 0.418], [6.644, 5.518, 9.133], [6.948, 8.705, 8.36]], "Hf": [[2.656, 8.414, 5.474], [2.237, 8.792, 8.956], [8.901, 9.39, 0.489], [10.017, 5.466, 2.835], [5.238, 6.045, 4.719], [9.679, 6.72, 9.63], [2.271, 4.108, 0.089], [1.111, 8.587, 2.198], [9.089, 3.625, 10.404], [0.038, 0.257, 4.965], [8.549, 7.872, 4.545], [3.477, 0.582, 3.587]], "N": [[7.549, 9.638, 1.877], [1.434, 1.351, 3.817], [6.082, 9.764, 7.042]], "O": [[9.138, 10.347, 6.568], [10.311, 7.855, 0.688], [9.826, 2.5, 1.515], [6.694, 1.739, 5.335], [6.134, 5.528, 0.381], [0.222, 10.305, 1.45], [3.827, 10.37, 5.649], [0.669, 7.555, 8.356], [2.168, 3.418, 2.02], [0.437, 4.97, 10.315], [5.395, 3.595, 2.157], [9.072, 0.754, 9.908], [7.143, 6.501, 5.297], [8.914, 1.002, 3.904], [7.94, 7.415, 0.144], [0.146, 2.175, 6.098], [1.554, 1.941, 10.349], [2.818, 0.717, 1.658], [8.397, 5.174, 9.078], [4.685, 7.943, 5.023], [7.338, 9.481, 4.799], [3.488, 5.57, 0.868], [7.787, 3.88, 3.704], [2.406, 8.458, 0.53], [3.525, 8.536, 7.348], [10.208, 8.933, 3.885], [10.021, 2.778, 8.746], [2.324, 3.93, 5.111], [2.792, 4.219, 8.273], [6.095, 6.282, 2.784], [0.481, 4.815, 7.0], [3.434, 6.992, 9.161], [1.127, 9.442, 6.255], [2.574, 9.075, 3.57], [6.129, 7.083, 8.3], [9.502, 7.715, 6.349], [4.283, 2.398, 3.949], [7.409, 1.702, 7.745], [5.868, 4.219, 8.187], [9.519, 5.796, 4.821], [10.273, 3.631, 3.695], [1.781, 6.622, 5.822], [8.75, 8.55, 8.639], [3.495, 0.129, 8.985], [1.113, 6.624, 2.712], [3.929, 5.284, 3.407], [4.01, 2.859, 10.121], [7.232, 2.616, 10.355], [0.679, 10.114, 8.688], [8.662, 5.043, 1.319], [5.205, 0.83, 0.75], [5.966, 4.161, 5.33], [4.067, 5.814, 6.525], [4.777, 2.06, 7.371], [8.605, 6.964, 2.787], [5.075, 8.207, 0.861], [6.825, 9.916, 9.707], [5.402, 10.308, 3.56], [7.032, 1.853, 2.616], [8.227, 3.882, 6.568]]}}, "run_times": ["melt and quench on the learned potential PET-MAD-S 1.6 (with VASP's single points, to correct its pressure), 6 runs (99 to 104 atoms): 2,856 to 2,964 s each on 4 vCPUs (Intel Xeon).", "r²SCAN+rVV10 relaxation in VASP, 6 runs (99 to 104 atoms): 197 to 481 s each on 16 vCPUs (AMD EPYC, Intel Xeon).", "r²SCAN response to a field in VASP, 4 runs (99 to 104 atoms): 783 to 1,427 s each on 16 vCPUs (AMD EPYC, Intel Xeon).", "r²SCAN+rVV10 force constants in VASP, 4 runs (99 to 104 atoms): 563 to 988 s each on 16 vCPUs (AMD EPYC).", "r²SCAN+rVV10 elastic constants in VASP, 6 runs (99 to 104 atoms): 597 to 1,381 s each on 16 vCPUs (AMD EPYC, Intel Xeon).", "HSE06 levels in VASP, 4 runs (99 to 104 atoms): 125 to 254 s each on 16 vCPUs (AMD EPYC, Intel Xeon).", "r²SCAN optical spectrum in VASP, 4 runs (99 to 104 atoms): 522 to 630 s each on 16 vCPUs (AMD EPYC, Intel Xeon)."]}